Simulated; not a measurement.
{"series": "on several surfaces: Ge(OMe)₄ binds at X–H and loses OMe as MeOH", "what_changes": "the surface", "about": "These values are gathered from the members' own records, and the series may have further members that aren't given here. A pair of members is compared in the methods that have both. The methods disagree on it if two put it in opposite orders, each by more than any stated margin, and it's otherwise too close to tell if one is within that margin. Signs are counted likewise. A percentage is null where the mean size is within the margin. Agreement between methods doesn't show that they're right.", "quantities": [{"quantity": "the barrier from the lowest earlier minimum on the surface to the saddle, in eV", "methods_and_checks": [{"for": ["Si(100)-(2×1), with one H on each dimer atom"], "about": "Plane-wave PAW DFT on slabs in VASP 6.6.1, with no zero-point terms. A learned potential proposed the structures, r²SCAN+rVV10 converged them, and any other method is a single point on those. This sort of step hasn't been checked against measurements. Where 17 of our saddles' energies from the gas were set against experiments, mostly for small molecules on silicon and metals, r²SCAN+rVV10 was off by 0.38 eV on average (70% of their mean size), and too low in 16. On the same structures the error was 0.30 eV (55%) in rev-vdW-DF2, 0.28 eV (51%) in RPBE. These checks, and any counts of repeated searches, are from calculations in our DFT code, another code. On our DFT code's structures for 81 cases, VASP's barriers and energies differed from that code's by a mean 0.016 eV in r²SCAN+rVV10 (1.4% of their mean size), by 0.009 eV or less in HSE06-D3(BJ) and RPBE (under 1%), and by 0.031 eV in rev-vdW-DF2 (3%). In the 38 quickest of 64 cases that were repeated whole, r²SCAN+rVV10's values differed by a median 0.013 eV (1%). But three of those searches ended with another path or site, and had values up to fourfold, or 1.5 eV, apart. RPBE has no dispersion term, so can put a state that dispersion binds, as it does a large adsorbed molecule, far too high. The methods' agreement is therefore also counted without it. A value “on a cluster” is a hybrid's on the slab, corrected to the named method on a cluster that is cut from it, and so isn't independent of that hybrid's."}, {"for": ["hydroxylated α-Al₂O₃(0001), with 15.3 bridging OH per nm²"], "about": "Plane-wave PAW DFT on slabs in VASP 6.6.1, with no zero-point terms. A learned potential proposed the structures, r²SCAN+rVV10 converged them, and any other method is a single point on those. This sort of step missed our check against measurements. Against 4 measured apparent activation energies, of silanes with silica's OH and of water with Al–CH₃, with zero-point terms added, r²SCAN+rVV10 was off by 0.27 eV on average (31% of their mean size), and too low in 2. On the same structures the error was 0.26 eV (30%) in HSE06-D3(BJ), 0.28 eV (33%) in rev-vdW-DF2, 0.48 eV (56%) in RPBE. Of 5 differences over 0.3 eV between those cases, r²SCAN+rVV10 had the right sign in 3, and was off by 0.45 eV (55%) on average. One reference was measured in supercritical CO₂, and one is our slope through two measured rates. No barrier of a metal precursor, or on a nitride, was checked. As a rough test of energies, one molecule's ligand exchanges in r²SCAN+rVV10 released this share of a whole cycle's measured heat, which includes the film's condensation: 72% for Al₂O₃. These checks, and any counts of repeated searches, are from calculations in our DFT code, another code. On our DFT code's structures for 81 cases, VASP's barriers and energies differed from that code's by a mean 0.016 eV in r²SCAN+rVV10 (1.4% of their mean size), by 0.009 eV or less in HSE06-D3(BJ) and RPBE (under 1%), and by 0.031 eV in rev-vdW-DF2 (3%). In the 38 quickest of 64 cases that were repeated whole, r²SCAN+rVV10's values differed by a median 0.013 eV (1%). But three of those searches ended with another path or site, and had values up to fourfold, or 1.5 eV, apart. RPBE has no dispersion term, so can put a state that dispersion binds, as it does a large adsorbed molecule, far too high. The methods' agreement is therefore also counted without it."}, {"for": ["α-cristobalite SiO₂(101) with 4.9 single silanols per nm²", "β-Si₃N₄(0001) with 6.0 NH₂ and 6.0 NH per nm²"], "about": "Plane-wave PAW DFT on slabs in VASP 6.6.1, with no zero-point terms. A learned potential proposed the structures, r²SCAN+rVV10 converged them, and any other method is a single point on those. This sort of step missed our check against measurements. Against 4 measured apparent activation energies, of silanes with silica's OH and of water with Al–CH₃, with zero-point terms added, r²SCAN+rVV10 was off by 0.27 eV on average (31% of their mean size), and too low in 2. On the same structures the error was 0.26 eV (30%) in HSE06-D3(BJ), 0.28 eV (33%) in rev-vdW-DF2, 0.48 eV (56%) in RPBE. Of 5 differences over 0.3 eV between those cases, r²SCAN+rVV10 had the right sign in 3, and was off by 0.45 eV (55%) on average. One reference was measured in supercritical CO₂, and one is our slope through two measured rates. No barrier of a metal precursor, or on a nitride, was checked. As a rough test of energies, one molecule's ligand exchanges in r²SCAN+rVV10 released this share of a whole cycle's measured heat, which includes the film's condensation: 72% for Al₂O₃. These checks, and any counts of repeated searches, are from calculations in our DFT code, another code. On our DFT code's structures for 81 cases, VASP's barriers and energies differed from that code's by a mean 0.016 eV in r²SCAN+rVV10 (1.4% of their mean size), by 0.009 eV or less in HSE06-D3(BJ) and RPBE (under 1%), and by 0.031 eV in rev-vdW-DF2 (3%). In the 38 quickest of 64 cases that were repeated whole, r²SCAN+rVV10's values differed by a median 0.013 eV (1%). But three of those searches ended with another path or site, and had values up to fourfold, or 1.5 eV, apart. RPBE has no dispersion term, so can put a state that dispersion binds, as it does a large adsorbed molecule, far too high. The methods' agreement is therefore also counted without it. A value “on a cluster” is a hybrid's on the slab, corrected to the named method on a cluster that is cut from it, and so isn't independent of that hybrid's."}], "members": [{"member": "Si(100)-(2×1), with one H on each dimer atom", "r²SCAN+rVV10": 1.45, "HSE06-D3(BJ)": 1.55, "rev-vdW-DF2": 1.33, "RPBE": 1.57, "ωB97M-V on a cluster": 1.76}, {"member": "hydroxylated α-Al₂O₃(0001), with 15.3 bridging OH per nm²", "note": "A path with no barrier was found."}, {"member": "α-cristobalite SiO₂(101) with 4.9 single silanols per nm²", "r²SCAN+rVV10": 0.79, "HSE06-D3(BJ)": 0.93, "rev-vdW-DF2": 0.79, "RPBE": 0.95, "ωB97M-V on a cluster": 0.96}, {"member": "β-Si₃N₄(0001) with 6.0 NH₂ and 6.0 NH per nm²", "r²SCAN+rVV10": 0.61, "HSE06-D3(BJ)": 0.6, "rev-vdW-DF2": 0.53, "RPBE": 0.73, "ωB97M-V on a cluster": 0.74}], "agreement": {"margin": 0.03, "all methods but RPBE and ωB97M-V on a cluster": {"on_each_member's_sign": {"agree": 3, "disagree": 0}, "on_each_pair's_order": {"agree": 3, "disagree": 0}}, "all methods": {"on_each_member's_sign": {"agree": 3, "disagree": 0}, "on_each_pair's_order": {"agree": 3, "disagree": 0}}, "HSE06-D3(BJ) against r²SCAN+rVV10": {"on_each_member's_sign": {"agree": 3, "disagree": 0}, "on_each_pair's_order": {"agree": 3, "disagree": 0}, "mean_difference": 0.0767, "mean_absolute_difference_as_percent_of_the_mean_size": 8.8, "mean_absolute_difference_in_changes_between_members_as_percent_of_their_mean_size": 17.9}, "rev-vdW-DF2 against r²SCAN+rVV10": {"on_each_member's_sign": {"agree": 3, "disagree": 0}, "on_each_pair's_order": {"agree": 3, "disagree": 0}, "mean_difference": -0.0667, "mean_absolute_difference_as_percent_of_the_mean_size": 7.0, "mean_absolute_difference_in_changes_between_members_as_percent_of_their_mean_size": 14.3}, "RPBE against r²SCAN+rVV10": {"on_each_member's_sign": {"agree": 3, "disagree": 0}, "on_each_pair's_order": {"agree": 3, "disagree": 0}, "mean_difference": 0.133, "mean_absolute_difference_as_percent_of_the_mean_size": 14.0, "mean_absolute_difference_in_changes_between_members_as_percent_of_their_mean_size": 4.8}, "ωB97M-V on a cluster against r²SCAN+rVV10": {"on_each_member's_sign": {"agree": 3, "disagree": 0}, "on_each_pair's_order": {"agree": 3, "disagree": 0}, "mean_difference": 0.203, "mean_absolute_difference_as_percent_of_the_mean_size": 21.4, "mean_absolute_difference_in_changes_between_members_as_percent_of_their_mean_size": 21.4}}}, {"quantity": "the largest rise on the whole way from the reactants to the products, any desorption included, in eV", "methods_and_checks": [{"for": ["Si(100)-(2×1), with one H on each dimer atom"], "about": "Plane-wave PAW DFT on slabs in VASP 6.6.1, with no zero-point terms. A learned potential proposed the structures, r²SCAN+rVV10 converged them, and any other method is a single point on those. This sort of step hasn't been checked against measurements. Where 17 of our saddles' energies from the gas were set against experiments, mostly for small molecules on silicon and metals, r²SCAN+rVV10 was off by 0.38 eV on average (70% of their mean size), and too low in 16. On the same structures the error was 0.30 eV (55%) in rev-vdW-DF2, 0.28 eV (51%) in RPBE. These checks, and any counts of repeated searches, are from calculations in our DFT code, another code. On our DFT code's structures for 81 cases, VASP's barriers and energies differed from that code's by a mean 0.016 eV in r²SCAN+rVV10 (1.4% of their mean size), by 0.009 eV or less in HSE06-D3(BJ) and RPBE (under 1%), and by 0.031 eV in rev-vdW-DF2 (3%). In the 38 quickest of 64 cases that were repeated whole, r²SCAN+rVV10's values differed by a median 0.013 eV (1%). But three of those searches ended with another path or site, and had values up to fourfold, or 1.5 eV, apart. RPBE has no dispersion term, so can put a state that dispersion binds, as it does a large adsorbed molecule, far too high. The methods' agreement is therefore also counted without it. A value “on a cluster” is a hybrid's on the slab, corrected to the named method on a cluster that is cut from it, and so isn't independent of that hybrid's."}, {"for": ["hydroxylated α-Al₂O₃(0001), with 15.3 bridging OH per nm²"], "about": "Plane-wave PAW DFT on slabs in VASP 6.6.1, with no zero-point terms. A learned potential proposed the structures, r²SCAN+rVV10 converged them, and any other method is a single point on those. This sort of step missed our check against measurements. Against 4 measured apparent activation energies, of silanes with silica's OH and of water with Al–CH₃, with zero-point terms added, r²SCAN+rVV10 was off by 0.27 eV on average (31% of their mean size), and too low in 2. On the same structures the error was 0.26 eV (30%) in HSE06-D3(BJ), 0.28 eV (33%) in rev-vdW-DF2, 0.48 eV (56%) in RPBE. Of 5 differences over 0.3 eV between those cases, r²SCAN+rVV10 had the right sign in 3, and was off by 0.45 eV (55%) on average. One reference was measured in supercritical CO₂, and one is our slope through two measured rates. No barrier of a metal precursor, or on a nitride, was checked. As a rough test of energies, one molecule's ligand exchanges in r²SCAN+rVV10 released this share of a whole cycle's measured heat, which includes the film's condensation: 72% for Al₂O₃. These checks, and any counts of repeated searches, are from calculations in our DFT code, another code. On our DFT code's structures for 81 cases, VASP's barriers and energies differed from that code's by a mean 0.016 eV in r²SCAN+rVV10 (1.4% of their mean size), by 0.009 eV or less in HSE06-D3(BJ) and RPBE (under 1%), and by 0.031 eV in rev-vdW-DF2 (3%). In the 38 quickest of 64 cases that were repeated whole, r²SCAN+rVV10's values differed by a median 0.013 eV (1%). But three of those searches ended with another path or site, and had values up to fourfold, or 1.5 eV, apart. RPBE has no dispersion term, so can put a state that dispersion binds, as it does a large adsorbed molecule, far too high. The methods' agreement is therefore also counted without it."}, {"for": ["α-cristobalite SiO₂(101) with 4.9 single silanols per nm²", "β-Si₃N₄(0001) with 6.0 NH₂ and 6.0 NH per nm²"], "about": "Plane-wave PAW DFT on slabs in VASP 6.6.1, with no zero-point terms. A learned potential proposed the structures, r²SCAN+rVV10 converged them, and any other method is a single point on those. This sort of step missed our check against measurements. Against 4 measured apparent activation energies, of silanes with silica's OH and of water with Al–CH₃, with zero-point terms added, r²SCAN+rVV10 was off by 0.27 eV on average (31% of their mean size), and too low in 2. On the same structures the error was 0.26 eV (30%) in HSE06-D3(BJ), 0.28 eV (33%) in rev-vdW-DF2, 0.48 eV (56%) in RPBE. Of 5 differences over 0.3 eV between those cases, r²SCAN+rVV10 had the right sign in 3, and was off by 0.45 eV (55%) on average. One reference was measured in supercritical CO₂, and one is our slope through two measured rates. No barrier of a metal precursor, or on a nitride, was checked. As a rough test of energies, one molecule's ligand exchanges in r²SCAN+rVV10 released this share of a whole cycle's measured heat, which includes the film's condensation: 72% for Al₂O₃. These checks, and any counts of repeated searches, are from calculations in our DFT code, another code. On our DFT code's structures for 81 cases, VASP's barriers and energies differed from that code's by a mean 0.016 eV in r²SCAN+rVV10 (1.4% of their mean size), by 0.009 eV or less in HSE06-D3(BJ) and RPBE (under 1%), and by 0.031 eV in rev-vdW-DF2 (3%). In the 38 quickest of 64 cases that were repeated whole, r²SCAN+rVV10's values differed by a median 0.013 eV (1%). But three of those searches ended with another path or site, and had values up to fourfold, or 1.5 eV, apart. RPBE has no dispersion term, so can put a state that dispersion binds, as it does a large adsorbed molecule, far too high. The methods' agreement is therefore also counted without it. A value “on a cluster” is a hybrid's on the slab, corrected to the named method on a cluster that is cut from it, and so isn't independent of that hybrid's."}], "members": [{"member": "Si(100)-(2×1), with one H on each dimer atom", "r²SCAN+rVV10": 1.45, "HSE06-D3(BJ)": 1.55, "rev-vdW-DF2": 1.33, "RPBE": 2.03, "ωB97M-V on a cluster": 1.76}, {"member": "hydroxylated α-Al₂O₃(0001), with 15.3 bridging OH per nm²", "note": "No saddle was found. Its own record lists a doubt. Its path starts with one bond already parted, for which no saddle was located.", "r²SCAN+rVV10": 0.75, "HSE06-D3(BJ)": 0.71, "rev-vdW-DF2": 0.7, "RPBE": 1.07}, {"member": "α-cristobalite SiO₂(101) with 4.9 single silanols per nm²", "r²SCAN+rVV10": 0.79, "HSE06-D3(BJ)": 0.93, "rev-vdW-DF2": 0.79, "RPBE": 0.95, "ωB97M-V on a cluster": 0.96}, {"member": "β-Si₃N₄(0001) with 6.0 NH₂ and 6.0 NH per nm²", "r²SCAN+rVV10": 0.61, "HSE06-D3(BJ)": 0.6, "rev-vdW-DF2": 0.53, "RPBE": 1.4, "ωB97M-V on a cluster": 0.74}], "agreement": {"margin": 0.03, "all methods but RPBE and ωB97M-V on a cluster": {"on_each_member's_sign": {"agree": 4, "disagree": 0}, "on_each_pair's_order": {"agree": 6, "disagree": 0}}, "all methods": {"on_each_member's_sign": {"agree": 4, "disagree": 0}, "on_each_pair's_order": {"agree": 3, "disagree": 3}}, "HSE06-D3(BJ) against r²SCAN+rVV10": {"on_each_member's_sign": {"agree": 4, "disagree": 0}, "on_each_pair's_order": {"agree": 6, "disagree": 0}, "mean_difference": 0.0475, "mean_absolute_difference_as_percent_of_the_mean_size": 8.1, "mean_absolute_difference_in_changes_between_members_as_percent_of_their_mean_size": 25.4}, "rev-vdW-DF2 against r²SCAN+rVV10": {"on_each_member's_sign": {"agree": 4, "disagree": 0}, "on_each_pair's_order": {"agree": 6, "disagree": 0}, "mean_difference": -0.0625, "mean_absolute_difference_as_percent_of_the_mean_size": 6.9, "mean_absolute_difference_in_changes_between_members_as_percent_of_their_mean_size": 15.2}, "RPBE against r²SCAN+rVV10": {"on_each_member's_sign": {"agree": 4, "disagree": 0}, "on_each_pair's_order": {"agree": 3, "disagree": 3}, "mean_difference": 0.462, "mean_absolute_difference_as_percent_of_the_mean_size": 51.4, "mean_absolute_difference_in_changes_between_members_as_percent_of_their_mean_size": 84.0}, "ωB97M-V on a cluster against r²SCAN+rVV10": {"on_each_member's_sign": {"agree": 3, "disagree": 0}, "on_each_pair's_order": {"agree": 3, "disagree": 0}, "mean_difference": 0.203, "mean_absolute_difference_as_percent_of_the_mean_size": 21.4, "mean_absolute_difference_in_changes_between_members_as_percent_of_their_mean_size": 21.4}}}, {"quantity": "the saddle's energy from the gas, in eV", "methods_and_checks": [{"for": ["Si(100)-(2×1), with one H on each dimer atom"], "about": "Plane-wave PAW DFT on slabs in VASP 6.6.1, with no zero-point terms. A learned potential proposed the structures, r²SCAN+rVV10 converged them, and any other method is a single point on those. This sort of step hasn't been checked against measurements. Where 17 of our saddles' energies from the gas were set against experiments, mostly for small molecules on silicon and metals, r²SCAN+rVV10 was off by 0.38 eV on average (70% of their mean size), and too low in 16. On the same structures the error was 0.30 eV (55%) in rev-vdW-DF2, 0.28 eV (51%) in RPBE. These checks, and any counts of repeated searches, are from calculations in our DFT code, another code. On our DFT code's structures for 81 cases, VASP's barriers and energies differed from that code's by a mean 0.016 eV in r²SCAN+rVV10 (1.4% of their mean size), by 0.009 eV or less in HSE06-D3(BJ) and RPBE (under 1%), and by 0.031 eV in rev-vdW-DF2 (3%). In the 38 quickest of 64 cases that were repeated whole, r²SCAN+rVV10's values differed by a median 0.013 eV (1%). But three of those searches ended with another path or site, and had values up to fourfold, or 1.5 eV, apart. RPBE has no dispersion term, so can put a state that dispersion binds, as it does a large adsorbed molecule, far too high. The methods' agreement is therefore also counted without it. A value “on a cluster” is a hybrid's on the slab, corrected to the named method on a cluster that is cut from it, and so isn't independent of that hybrid's."}, {"for": ["hydroxylated α-Al₂O₃(0001), with 15.3 bridging OH per nm²"], "about": "Plane-wave PAW DFT on slabs in VASP 6.6.1, with no zero-point terms. A learned potential proposed the structures, r²SCAN+rVV10 converged them, and any other method is a single point on those. This sort of step missed our check against measurements. Against 4 measured apparent activation energies, of silanes with silica's OH and of water with Al–CH₃, with zero-point terms added, r²SCAN+rVV10 was off by 0.27 eV on average (31% of their mean size), and too low in 2. On the same structures the error was 0.26 eV (30%) in HSE06-D3(BJ), 0.28 eV (33%) in rev-vdW-DF2, 0.48 eV (56%) in RPBE. Of 5 differences over 0.3 eV between those cases, r²SCAN+rVV10 had the right sign in 3, and was off by 0.45 eV (55%) on average. One reference was measured in supercritical CO₂, and one is our slope through two measured rates. No barrier of a metal precursor, or on a nitride, was checked. As a rough test of energies, one molecule's ligand exchanges in r²SCAN+rVV10 released this share of a whole cycle's measured heat, which includes the film's condensation: 72% for Al₂O₃. These checks, and any counts of repeated searches, are from calculations in our DFT code, another code. On our DFT code's structures for 81 cases, VASP's barriers and energies differed from that code's by a mean 0.016 eV in r²SCAN+rVV10 (1.4% of their mean size), by 0.009 eV or less in HSE06-D3(BJ) and RPBE (under 1%), and by 0.031 eV in rev-vdW-DF2 (3%). In the 38 quickest of 64 cases that were repeated whole, r²SCAN+rVV10's values differed by a median 0.013 eV (1%). But three of those searches ended with another path or site, and had values up to fourfold, or 1.5 eV, apart. RPBE has no dispersion term, so can put a state that dispersion binds, as it does a large adsorbed molecule, far too high. The methods' agreement is therefore also counted without it."}, {"for": ["α-cristobalite SiO₂(101) with 4.9 single silanols per nm²", "β-Si₃N₄(0001) with 6.0 NH₂ and 6.0 NH per nm²"], "about": "Plane-wave PAW DFT on slabs in VASP 6.6.1, with no zero-point terms. A learned potential proposed the structures, r²SCAN+rVV10 converged them, and any other method is a single point on those. This sort of step missed our check against measurements. Against 4 measured apparent activation energies, of silanes with silica's OH and of water with Al–CH₃, with zero-point terms added, r²SCAN+rVV10 was off by 0.27 eV on average (31% of their mean size), and too low in 2. On the same structures the error was 0.26 eV (30%) in HSE06-D3(BJ), 0.28 eV (33%) in rev-vdW-DF2, 0.48 eV (56%) in RPBE. Of 5 differences over 0.3 eV between those cases, r²SCAN+rVV10 had the right sign in 3, and was off by 0.45 eV (55%) on average. One reference was measured in supercritical CO₂, and one is our slope through two measured rates. No barrier of a metal precursor, or on a nitride, was checked. As a rough test of energies, one molecule's ligand exchanges in r²SCAN+rVV10 released this share of a whole cycle's measured heat, which includes the film's condensation: 72% for Al₂O₃. These checks, and any counts of repeated searches, are from calculations in our DFT code, another code. On our DFT code's structures for 81 cases, VASP's barriers and energies differed from that code's by a mean 0.016 eV in r²SCAN+rVV10 (1.4% of their mean size), by 0.009 eV or less in HSE06-D3(BJ) and RPBE (under 1%), and by 0.031 eV in rev-vdW-DF2 (3%). In the 38 quickest of 64 cases that were repeated whole, r²SCAN+rVV10's values differed by a median 0.013 eV (1%). But three of those searches ended with another path or site, and had values up to fourfold, or 1.5 eV, apart. RPBE has no dispersion term, so can put a state that dispersion binds, as it does a large adsorbed molecule, far too high. The methods' agreement is therefore also counted without it. A value “on a cluster” is a hybrid's on the slab, corrected to the named method on a cluster that is cut from it, and so isn't independent of that hybrid's."}], "members": [{"member": "Si(100)-(2×1), with one H on each dimer atom", "r²SCAN+rVV10": 0.98, "HSE06-D3(BJ)": 1.03, "rev-vdW-DF2": 0.88, "RPBE": 2.03, "ωB97M-V on a cluster": 1.23}, {"member": "hydroxylated α-Al₂O₃(0001), with 15.3 bridging OH per nm²", "note": "A path with no barrier was found."}, {"member": "α-cristobalite SiO₂(101) with 4.9 single silanols per nm²", "r²SCAN+rVV10": -0.38, "HSE06-D3(BJ)": -0.27, "rev-vdW-DF2": -0.27, "RPBE": 0.87, "ωB97M-V on a cluster": -0.24}, {"member": "β-Si₃N₄(0001) with 6.0 NH₂ and 6.0 NH per nm²", "r²SCAN+rVV10": -0.28, "HSE06-D3(BJ)": -0.18, "rev-vdW-DF2": -0.17, "RPBE": 1.4, "ωB97M-V on a cluster": -0.08}], "agreement": {"margin": 0.03, "all methods but RPBE and ωB97M-V on a cluster": {"on_each_member's_sign": {"agree": 3, "disagree": 0}, "on_each_pair's_order": {"agree": 3, "disagree": 0}}, "all methods": {"on_each_member's_sign": {"agree": 1, "disagree": 2}, "on_each_pair's_order": {"agree": 3, "disagree": 0}}, "HSE06-D3(BJ) against r²SCAN+rVV10": {"on_each_member's_sign": {"agree": 3, "disagree": 0}, "on_each_pair's_order": {"agree": 3, "disagree": 0}, "mean_difference": 0.0867, "mean_absolute_difference_as_percent_of_the_mean_size": 15.9, "mean_absolute_difference_in_changes_between_members_as_percent_of_their_mean_size": 4.4}, "rev-vdW-DF2 against r²SCAN+rVV10": {"on_each_member's_sign": {"agree": 3, "disagree": 0}, "on_each_pair's_order": {"agree": 3, "disagree": 0}, "mean_difference": 0.04, "mean_absolute_difference_as_percent_of_the_mean_size": 19.5, "mean_absolute_difference_in_changes_between_members_as_percent_of_their_mean_size": 15.4}, "RPBE against r²SCAN+rVV10": {"on_each_member's_sign": {"agree": 1, "disagree": 2}, "on_each_pair's_order": {"agree": 3, "disagree": 0}, "mean_difference": 1.33, "mean_absolute_difference_as_percent_of_the_mean_size": 242.7, "mean_absolute_difference_in_changes_between_members_as_percent_of_their_mean_size": 46.3}, "ωB97M-V on a cluster against r²SCAN+rVV10": {"on_each_member's_sign": {"agree": 3, "disagree": 0}, "on_each_pair's_order": {"agree": 3, "disagree": 0}, "mean_difference": 0.197, "mean_absolute_difference_as_percent_of_the_mean_size": 36.0, "mean_absolute_difference_in_changes_between_members_as_percent_of_their_mean_size": 8.1}}}, {"quantity": "the adsorption energy, in eV", "methods_and_checks": [{"for": ["Si(100)-(2×1), with one H on each dimer atom"], "about": "Plane-wave PAW DFT on slabs in VASP 6.6.1, with no zero-point terms. A learned potential proposed the structures, r²SCAN+rVV10 converged them, and any other method is a single point on those. This sort of step hasn't been checked against measurements. Where 17 of our saddles' energies from the gas were set against experiments, mostly for small molecules on silicon and metals, r²SCAN+rVV10 was off by 0.38 eV on average (70% of their mean size), and too low in 16. On the same structures the error was 0.30 eV (55%) in rev-vdW-DF2, 0.28 eV (51%) in RPBE. These checks, and any counts of repeated searches, are from calculations in our DFT code, another code. On our DFT code's structures for 81 cases, VASP's barriers and energies differed from that code's by a mean 0.016 eV in r²SCAN+rVV10 (1.4% of their mean size), by 0.009 eV or less in HSE06-D3(BJ) and RPBE (under 1%), and by 0.031 eV in rev-vdW-DF2 (3%). In the 38 quickest of 64 cases that were repeated whole, r²SCAN+rVV10's values differed by a median 0.013 eV (1%). But three of those searches ended with another path or site, and had values up to fourfold, or 1.5 eV, apart. RPBE has no dispersion term, so can put a state that dispersion binds, as it does a large adsorbed molecule, far too high. The methods' agreement is therefore also counted without it. A value “on a cluster” is a hybrid's on the slab, corrected to the named method on a cluster that is cut from it, and so isn't independent of that hybrid's."}, {"for": ["α-cristobalite SiO₂(101) with 4.9 single silanols per nm²", "β-Si₃N₄(0001) with 6.0 NH₂ and 6.0 NH per nm²"], "about": "Plane-wave PAW DFT on slabs in VASP 6.6.1, with no zero-point terms. A learned potential proposed the structures, r²SCAN+rVV10 converged them, and any other method is a single point on those. This sort of step missed our check against measurements. Against 4 measured apparent activation energies, of silanes with silica's OH and of water with Al–CH₃, with zero-point terms added, r²SCAN+rVV10 was off by 0.27 eV on average (31% of their mean size), and too low in 2. On the same structures the error was 0.26 eV (30%) in HSE06-D3(BJ), 0.28 eV (33%) in rev-vdW-DF2, 0.48 eV (56%) in RPBE. Of 5 differences over 0.3 eV between those cases, r²SCAN+rVV10 had the right sign in 3, and was off by 0.45 eV (55%) on average. One reference was measured in supercritical CO₂, and one is our slope through two measured rates. No barrier of a metal precursor, or on a nitride, was checked. As a rough test of energies, one molecule's ligand exchanges in r²SCAN+rVV10 released this share of a whole cycle's measured heat, which includes the film's condensation: 72% for Al₂O₃. These checks, and any counts of repeated searches, are from calculations in our DFT code, another code. On our DFT code's structures for 81 cases, VASP's barriers and energies differed from that code's by a mean 0.016 eV in r²SCAN+rVV10 (1.4% of their mean size), by 0.009 eV or less in HSE06-D3(BJ) and RPBE (under 1%), and by 0.031 eV in rev-vdW-DF2 (3%). In the 38 quickest of 64 cases that were repeated whole, r²SCAN+rVV10's values differed by a median 0.013 eV (1%). But three of those searches ended with another path or site, and had values up to fourfold, or 1.5 eV, apart. RPBE has no dispersion term, so can put a state that dispersion binds, as it does a large adsorbed molecule, far too high. The methods' agreement is therefore also counted without it. A value “on a cluster” is a hybrid's on the slab, corrected to the named method on a cluster that is cut from it, and so isn't independent of that hybrid's."}], "members": [{"member": "Si(100)-(2×1), with one H on each dimer atom", "r²SCAN+rVV10": -0.47, "HSE06-D3(BJ)": -0.53, "rev-vdW-DF2": -0.45, "RPBE": 0.45, "ωB97M-V on a cluster": -0.53}, {"member": "α-cristobalite SiO₂(101) with 4.9 single silanols per nm²", "r²SCAN+rVV10": -1.17, "HSE06-D3(BJ)": -1.2, "rev-vdW-DF2": -1.06, "RPBE": -0.08, "ωB97M-V on a cluster": -1.19}, {"member": "β-Si₃N₄(0001) with 6.0 NH₂ and 6.0 NH per nm²", "r²SCAN+rVV10": -0.9, "HSE06-D3(BJ)": -0.78, "rev-vdW-DF2": -0.7, "RPBE": 0.68, "ωB97M-V on a cluster": -0.82}], "agreement": {"margin": 0.03, "all methods but RPBE and ωB97M-V on a cluster": {"on_each_member's_sign": {"agree": 3, "disagree": 0}, "on_each_pair's_order": {"agree": 3, "disagree": 0}}, "all methods": {"on_each_member's_sign": {"agree": 1, "disagree": 2}, "on_each_pair's_order": {"agree": 2, "disagree": 1}}, "HSE06-D3(BJ) against r²SCAN+rVV10": {"on_each_member's_sign": {"agree": 3, "disagree": 0}, "on_each_pair's_order": {"agree": 3, "disagree": 0}, "mean_difference": 0.01, "mean_absolute_difference_as_percent_of_the_mean_size": 8.3, "mean_absolute_difference_in_changes_between_members_as_percent_of_their_mean_size": 25.7}, "rev-vdW-DF2 against r²SCAN+rVV10": {"on_each_member's_sign": {"agree": 3, "disagree": 0}, "on_each_pair's_order": {"agree": 3, "disagree": 0}, "mean_difference": 0.11, "mean_absolute_difference_as_percent_of_the_mean_size": 13.0, "mean_absolute_difference_in_changes_between_members_as_percent_of_their_mean_size": 25.7}, "RPBE against r²SCAN+rVV10": {"on_each_member's_sign": {"agree": 1, "disagree": 2}, "on_each_pair's_order": {"agree": 2, "disagree": 1}, "mean_difference": 1.2, "mean_absolute_difference_as_percent_of_the_mean_size": 141.3, "mean_absolute_difference_in_changes_between_members_as_percent_of_their_mean_size": 94.3}, "ωB97M-V on a cluster against r²SCAN+rVV10": {"on_each_member's_sign": {"agree": 3, "disagree": 0}, "on_each_pair's_order": {"agree": 3, "disagree": 0}, "mean_difference": 0.0, "mean_absolute_difference_as_percent_of_the_mean_size": 6.3, "mean_absolute_difference_in_changes_between_members_as_percent_of_their_mean_size": 20.0}}}, {"quantity": "the reaction energy, in eV", "methods_and_checks": [{"for": ["Si(100)-(2×1), with one H on each dimer atom"], "about": "Plane-wave PAW DFT on slabs in VASP 6.6.1, with no zero-point terms. A learned potential proposed the structures, r²SCAN+rVV10 converged them, and any other method is a single point on those. This sort of step hasn't been checked against measurements. Where 17 of our saddles' energies from the gas were set against experiments, mostly for small molecules on silicon and metals, r²SCAN+rVV10 was off by 0.38 eV on average (70% of their mean size), and too low in 16. On the same structures the error was 0.30 eV (55%) in rev-vdW-DF2, 0.28 eV (51%) in RPBE. These checks, and any counts of repeated searches, are from calculations in our DFT code, another code. On our DFT code's structures for 81 cases, VASP's barriers and energies differed from that code's by a mean 0.016 eV in r²SCAN+rVV10 (1.4% of their mean size), by 0.009 eV or less in HSE06-D3(BJ) and RPBE (under 1%), and by 0.031 eV in rev-vdW-DF2 (3%). In the 38 quickest of 64 cases that were repeated whole, r²SCAN+rVV10's values differed by a median 0.013 eV (1%). But three of those searches ended with another path or site, and had values up to fourfold, or 1.5 eV, apart. RPBE has no dispersion term, so can put a state that dispersion binds, as it does a large adsorbed molecule, far too high. The methods' agreement is therefore also counted without it. A value “on a cluster” is a hybrid's on the slab, corrected to the named method on a cluster that is cut from it, and so isn't independent of that hybrid's."}, {"for": ["hydroxylated α-Al₂O₃(0001), with 15.3 bridging OH per nm²"], "about": "Plane-wave PAW DFT on slabs in VASP 6.6.1, with no zero-point terms. A learned potential proposed the structures, r²SCAN+rVV10 converged them, and any other method is a single point on those. This sort of step missed our check against measurements. Against 4 measured apparent activation energies, of silanes with silica's OH and of water with Al–CH₃, with zero-point terms added, r²SCAN+rVV10 was off by 0.27 eV on average (31% of their mean size), and too low in 2. On the same structures the error was 0.26 eV (30%) in HSE06-D3(BJ), 0.28 eV (33%) in rev-vdW-DF2, 0.48 eV (56%) in RPBE. Of 5 differences over 0.3 eV between those cases, r²SCAN+rVV10 had the right sign in 3, and was off by 0.45 eV (55%) on average. One reference was measured in supercritical CO₂, and one is our slope through two measured rates. No barrier of a metal precursor, or on a nitride, was checked. As a rough test of energies, one molecule's ligand exchanges in r²SCAN+rVV10 released this share of a whole cycle's measured heat, which includes the film's condensation: 72% for Al₂O₃. These checks, and any counts of repeated searches, are from calculations in our DFT code, another code. On our DFT code's structures for 81 cases, VASP's barriers and energies differed from that code's by a mean 0.016 eV in r²SCAN+rVV10 (1.4% of their mean size), by 0.009 eV or less in HSE06-D3(BJ) and RPBE (under 1%), and by 0.031 eV in rev-vdW-DF2 (3%). In the 38 quickest of 64 cases that were repeated whole, r²SCAN+rVV10's values differed by a median 0.013 eV (1%). But three of those searches ended with another path or site, and had values up to fourfold, or 1.5 eV, apart. RPBE has no dispersion term, so can put a state that dispersion binds, as it does a large adsorbed molecule, far too high. The methods' agreement is therefore also counted without it."}, {"for": ["α-cristobalite SiO₂(101) with 4.9 single silanols per nm²", "β-Si₃N₄(0001) with 6.0 NH₂ and 6.0 NH per nm²"], "about": "Plane-wave PAW DFT on slabs in VASP 6.6.1, with no zero-point terms. A learned potential proposed the structures, r²SCAN+rVV10 converged them, and any other method is a single point on those. This sort of step missed our check against measurements. Against 4 measured apparent activation energies, of silanes with silica's OH and of water with Al–CH₃, with zero-point terms added, r²SCAN+rVV10 was off by 0.27 eV on average (31% of their mean size), and too low in 2. On the same structures the error was 0.26 eV (30%) in HSE06-D3(BJ), 0.28 eV (33%) in rev-vdW-DF2, 0.48 eV (56%) in RPBE. Of 5 differences over 0.3 eV between those cases, r²SCAN+rVV10 had the right sign in 3, and was off by 0.45 eV (55%) on average. One reference was measured in supercritical CO₂, and one is our slope through two measured rates. No barrier of a metal precursor, or on a nitride, was checked. As a rough test of energies, one molecule's ligand exchanges in r²SCAN+rVV10 released this share of a whole cycle's measured heat, which includes the film's condensation: 72% for Al₂O₃. These checks, and any counts of repeated searches, are from calculations in our DFT code, another code. On our DFT code's structures for 81 cases, VASP's barriers and energies differed from that code's by a mean 0.016 eV in r²SCAN+rVV10 (1.4% of their mean size), by 0.009 eV or less in HSE06-D3(BJ) and RPBE (under 1%), and by 0.031 eV in rev-vdW-DF2 (3%). In the 38 quickest of 64 cases that were repeated whole, r²SCAN+rVV10's values differed by a median 0.013 eV (1%). But three of those searches ended with another path or site, and had values up to fourfold, or 1.5 eV, apart. RPBE has no dispersion term, so can put a state that dispersion binds, as it does a large adsorbed molecule, far too high. The methods' agreement is therefore also counted without it. A value “on a cluster” is a hybrid's on the slab, corrected to the named method on a cluster that is cut from it, and so isn't independent of that hybrid's."}], "members": [{"member": "Si(100)-(2×1), with one H on each dimer atom", "note": "In RPBE another of its products lies lower.", "r²SCAN+rVV10": -0.44, "HSE06-D3(BJ)": -0.65, "rev-vdW-DF2": -0.54, "RPBE": 0.15}, {"member": "hydroxylated α-Al₂O₃(0001), with 15.3 bridging OH per nm²", "note": "Its own record lists a doubt.", "r²SCAN+rVV10": -0.85, "HSE06-D3(BJ)": -0.98, "rev-vdW-DF2": -0.77, "RPBE": 0.26}, {"member": "α-cristobalite SiO₂(101) with 4.9 single silanols per nm²", "r²SCAN+rVV10": -0.82, "HSE06-D3(BJ)": -0.92, "rev-vdW-DF2": -0.75, "RPBE": -0.13}, {"member": "β-Si₃N₄(0001) with 6.0 NH₂ and 6.0 NH per nm²", "r²SCAN+rVV10": -0.48, "HSE06-D3(BJ)": -0.61, "rev-vdW-DF2": -0.4, "RPBE": 0.35}], "agreement": {"margin": 0.03, "all methods but RPBE": {"on_each_member's_sign": {"agree": 4, "disagree": 0}, "on_each_pair's_order": {"agree": 4, "disagree": 1, "too_close_to_tell": 1}}, "all methods": {"on_each_member's_sign": {"agree": 1, "disagree": 3}, "on_each_pair's_order": {"agree": 3, "disagree": 3}}, "HSE06-D3(BJ) against r²SCAN+rVV10": {"on_each_member's_sign": {"agree": 4, "disagree": 0}, "on_each_pair's_order": {"agree": 4, "disagree": 1, "too_close_to_tell": 1}, "mean_difference": -0.143, "mean_absolute_difference_as_percent_of_the_mean_size": 22.0, "mean_absolute_difference_in_changes_between_members_as_percent_of_their_mean_size": 21.0}, "rev-vdW-DF2 against r²SCAN+rVV10": {"on_each_member's_sign": {"agree": 4, "disagree": 0}, "on_each_pair's_order": {"agree": 4, "disagree": 1, "too_close_to_tell": 1}, "mean_difference": 0.0325, "mean_absolute_difference_as_percent_of_the_mean_size": 12.7, "mean_absolute_difference_in_changes_between_members_as_percent_of_their_mean_size": 35.0}, "RPBE against r²SCAN+rVV10": {"on_each_member's_sign": {"agree": 1, "disagree": 3}, "on_each_pair's_order": {"agree": 3, "disagree": 2, "too_close_to_tell": 1}, "mean_difference": 0.805, "mean_absolute_difference_as_percent_of_the_mean_size": 124.3, "mean_absolute_difference_in_changes_between_members_as_percent_of_their_mean_size": 108.3}}}]}